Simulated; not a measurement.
{"subject": "Diffusion of one Ni adatom on bare rutile TiO₂(110)", "series": ["Adatoms on bare rutile TiO₂(110), in which the adatom changes", "Ni adatoms on bare faces of compounds and semiconductors, in which the substrate changes"], "substrate": "The cell has Ti₃₆H₁₂O₇₈ and one adatom, in 10.97 × 10.97 Å at 72°, and is 25.6 Å high. The slab was cut from the bulk crystal, with 3 trilayers, of which the lowest is held. Its back has split water, which stands in for the crystal below. Its lattice constants are r²SCAN+rVV10's. Binding on this face swings with the number of layers. On the bare slab, split water is bound about 0.1 eV (8%) more strongly than the mean for six and seven layers, and NH₃ within 2% of it. The slab's highest filled level lies in its lower half, about 0.3 eV inside the upper half's gap. The clean slab was relaxed in each semilocal method, also from one random shake, which found nothing lower by over 0.02 eV.", "method": {"r²SCAN+rVV10": "Plane-wave PAW in the DFT code, with a cutoff of 570 eV (the middle of a smooth one), 2 × 2 k-points centred on Γ, Gaussian smearing of 0.01 eV extrapolated to zero, and a dipole correction. Spin is collinear, with a free moment. Each site and saddle is converged to 0.03 eV/Å on DFT's own forces, and each saddle's DFT curvature along its path is negative or nearly zero, unless a doubt says otherwise. Forces had an SCF tolerance of 1e-6 eV an atom, which is looser than the default. Each energy had the default, and the program's search for lower electronic states.", "rev-vdW-DF2": "Converged in the same way in the same cell, with a cutoff of 510 eV. Its points began at r²SCAN+rVV10's, and it had no search of its own for other sites or paths.", "PBEsol": "Converged in the same way in the same cell, with a cutoff of 510 eV. Its points began at r²SCAN+rVV10's, and it had no search of its own for other sites or paths.", "HSE06+D3(BJ)": "Single points on r²SCAN+rVV10's structures, at 510 eV, with the search for lower electronic states. D3 has its published weights, under which its coefficients can jump along a path, so the barriers are HSE06's without it. Only each route's highest saddle was repeated.", "search": "The learned potential PET-OMat-S v1.0.0 and then PET-MAD-S v1.6.0, corrected to this case's 325 r²SCAN+rVV10 points, proposed the structures. From 16 unlike places it found 8 sites and traced 24 paths between sites. Exchange with the surface's atoms isn't covered. Every energy here is DFT's, but which sites a saddle joins, and the stability of each point in other directions, rest on that corrected potential. Its last rounds also let routes stop at minima beneath the surface that lie above the lowest site, and those then count among its sites.", "left_out": "The energies have no zero-point or thermal part, and no spin–orbit coupling. The cell is neutral, and the surface has no defects but those named."}, "known_errors": ["Against 87 measured barriers on flat faces, mostly of metals, r²SCAN+rVV10's median error is 26% (0.08 eV), more often too high than too low, which misses our mark of 20%. Between cases that share an adatom or a substrate and differ by over 0.1 eV, it has the right order in 169 of 186 pairs, with a mean error of 47% of the mean difference. The measurements have errors too, and those of different laboratories sometimes differ severalfold. Only 9 of them aren't on metals (Ge(001), Si(001), TiO2(110), graphene), and there the median error is 31% (0.09 eV), or 26% in PBEsol.", "Against 26 measured adsorption energies of metal atoms, nearly all on metals, r²SCAN+rVV10's median error is 26% (0.53 eV; always guessing the measured median gives 15%), and it binds too strongly in 21. That misses our mark of 10%.", "A harder search from other starts, begun on another potential, was made for 19 random cases of this sort (4 slower ones, on the less symmetric faces above all, had not ended, and may do worse). It changed 1 of 18 barriers by over 0.03 eV (+0.12 eV), and 3 more had a value in only one of the searches. Rearranged structures are only met by chance, and it met one over 0.1 eV below the usual search's lowest in 4 of those cases. In one its lowest site was 0.1 eV (3%) lower.", "Thicker or wider slabs of this sort weren't tried with an adatom."], "meanings": "An adsorption energy is from the clean slab and the free atom, and is negative where the atom binds. A barrier for hopping is the highest saddle on the lowest route that was found from the adatom's lowest site to a copy of it, less that site's energy. A structure counts as rearranged, and not as a site, if an atom of the slab has left its place, or if the adatom lies over 2 Å below where it would touch the slab from above (by covalent radii).", "doubts": ["Some of these results are doubtful; see the notes after them."], "energies_eV": {"barrier for hopping, in the easiest direction": {"r²SCAN+rVV10": 0.584, "HSE06": 0.675}, "barrier for hopping, in any other direction": {"r²SCAN+rVV10": 1.199, "HSE06": 1.227}, "adsorption energy": {"r²SCAN+rVV10": -2.643, "rev-vdW-DF2": -2.746, "PBEsol": -3.342, "HSE06+D3(BJ)": -2.056}, "adsorption energy in the rearranged structure": {"r²SCAN+rVV10": -2.679}}, "not_found": ["rev-vdW-DF2 lacks a value where it didn't converge on such a point near the leading method's.", "PBEsol lacks a value where it didn't converge on such a point near the leading method's.", "rev-vdW-DF2 lacks a value where a point relaxed away to another place."], "agreement_between_methods": ["The barrier for hopping spans 0.091 eV among these 2 methods, or 14% of their mean size.", "The adsorption energy spans 1.286 eV among these 4 methods, or 48% of their mean size.", "They agree on the sign of each energy that more than one of them gives."], "routes_in_r²SCAN+rVV10": {"barrier for hopping, in the easiest direction": "The route runs along the [001] rows. On the corrected potential the route has 2 moves, of 2.7 and 2.7 Å, and advances by (-2.4, -1.8) Å.", "barrier for hopping, in any other direction": "The route runs across the [001] rows. On the corrected potential the route has 5 moves, of 1.8, 1.4, 2.6, 1.2 and 1.8 Å, and advances by (1.4, -7.0) Å."}, "sites_and_saddles_in_r²SCAN+rVV10": {"lowest site": {"nearest_neighbours_A": "2 O at 1.81, 1 Ti at 2.46", "height_over_the_clean_slab's_outermost_atom_A": 1.09, "most_displaced_atom_of_the_slab": "Ti, by 0.31 Å", "adatom's_Bader_charge_e": 0.79, "adatom's_Hirshfeld_moment_muB": 0.93, "cell's_moment_muB": 1.0, "atoms_around_the_adatom_A": "Ni 0.00 0.00 0.00; O -1.21 -0.89 -1.01; O 1.21 0.89 -1.01; Ti 0.00 0.00 -2.46; O 1.18 -1.61 -2.22; O -1.18 1.61 -2.22; Ti 2.40 1.76 -2.12; Ti -2.40 -1.76 -2.12; O 1.18 0.86 -3.63; O -1.18 -0.87 -3.63; O -1.18 -3.38 -2.19; O 3.58 0.11 -2.19; O -3.57 -0.11 -2.19; O 1.19 3.37 -2.19"}, "saddle of the hop in the easiest direction": {"energy_over_the_lowest_site_eV": 0.584, "nearest_neighbours_A": "1 O at 1.86, 1 O at 2.03, 1 O at 2.04, 1 Ti at 2.49, 2 Ti at 2.84", "height_over_the_clean_slab's_outermost_atom_A": 0.42, "most_displaced_atom_of_the_slab": "O, by 0.21 Å", "adatom's_Bader_charge_e": 0.82, "adatom's_Hirshfeld_moment_muB": 0.98, "cell's_moment_muB": 0.5, "adatom's_rough_share_of_the_motion_along_the_path": 0.89, "atoms_around_the_adatom_A": "Ni 0.00 0.00 0.00; O 1.07 -1.47 -0.41; O 1.03 1.13 -1.34; O -1.39 -0.64 -1.34; Ti -0.97 1.32 -1.88; Ti 2.31 -0.54 -1.56; Ti -0.18 -2.37 -1.56; O 1.00 -1.37 -2.97; O 3.43 0.31 -0.43; O -1.34 -3.18 -0.43; O -0.42 3.09 -1.56; O -2.82 1.33 -1.56; Ti 1.52 2.94 -1.85; Ti -3.27 -0.57 -1.85; O -0.83 1.14 -3.66"}, "saddle of the hop in another direction": {"energy_over_the_lowest_site_eV": 1.199, "nearest_neighbours_A": "1 O at 1.87, 1 O at 2.08, 1 Ti at 2.49, 1 Ti at 2.67", "height_over_the_clean_slab's_outermost_atom_A": 0.44, "most_displaced_atom_of_the_slab": "O, by 0.46 Å", "adatom's_Bader_charge_e": 0.74, "adatom's_Hirshfeld_moment_muB": 0.94, "cell's_moment_muB": 1.0, "adatom's_rough_share_of_the_motion_along_the_path": 0.74, "atoms_around_the_adatom_A": "Ni 0.00 0.00 0.00; O 0.50 -0.36 -1.76; O -0.89 1.49 -1.14; Ti -1.58 -0.22 -1.92; Ti 0.97 1.60 -1.91; O 0.39 -2.64 -0.43; O 2.76 -1.02 -0.44; Ti 1.70 -1.99 -1.58; O -1.95 -2.05 -1.60; O 2.82 1.43 -1.58; O -3.42 -0.11 -1.55; O -1.49 -0.14 -3.71; O 1.41 3.42 -1.53; Ti -0.73 -3.67 -1.50; O 0.87 1.59 -3.69; O -3.38 2.39 -0.41; O 0.49 -2.88 -2.98"}, "other site 1": {"energy_over_the_lowest_site_eV": 0.177, "nearest_neighbours_A": "2 O at 1.85, 1 O at 1.93, 1 Ti at 2.19, 1 Ti at 2.56, 1 Ti at 2.57", "height_over_the_clean_slab's_outermost_atom_A": -0.14, "most_displaced_atom_of_the_slab": "Ti, by 0.38 Å", "adatom's_Bader_charge_e": 0.56, "adatom's_Hirshfeld_moment_muB": 0.0, "highest_filled_and_lowest_empty_level_at_the_sampled_k_points_from_the_vacuum_eV": {"r²SCAN+rVV10": [-5.98, -5.15]}, "atoms_around_the_adatom_A": "Ni 0.00 0.00 0.00; O 1.19 1.17 -0.80; O -1.48 -0.78 -0.80; O 1.14 -1.55 0.17; Ti -1.05 1.44 -1.27; Ti 2.31 -0.57 -0.94; Ti -0.16 -2.38 -0.94; O 1.04 -1.42 -2.40; O -0.35 3.14 -1.04; O -2.89 1.28 -1.04; O -0.81 1.11 -3.09; O 3.48 0.26 0.15; O -1.31 -3.24 0.15; Ti 1.58 2.91 -1.30; Ti -3.26 -0.62 -1.30"}, "rearranged structure": {"energy_over_the_lowest_site_eV": -0.036, "place": "beneath the surface", "nearest_neighbours_A": "2 O at 1.92, 1 O at 2.07, 1 O at 2.09, 1 O at 2.11, 1 O at 2.49, 1 Ti at 2.53, 1 Ti at 2.62, 1 Ti at 2.63, 1 Ti at 2.68, 1 Ti at 2.73, 1 Ti at 2.89", "height_over_the_clean_slab's_outermost_atom_A": -2.74, "most_displaced_atom_of_the_slab": "Ti, by 0.23 Å", "adatom's_Bader_charge_e": 0.89, "adatom's_Hirshfeld_moment_muB": 1.02, "cell's_moment_muB": 0.99, "atoms_around_the_adatom_A": "Ni 0.00 0.00 0.00; O -0.29 0.12 -1.89; O 0.15 -0.46 1.85; O 0.12 2.05 0.22; O 1.97 -0.54 -0.44; O -2.08 0.28 0.22; O -0.33 -2.42 -0.51; Ti -1.15 1.28 1.86; Ti 2.12 -0.62 1.39; Ti 0.89 -1.54 -1.93; Ti -0.34 -2.30 1.33; Ti 0.11 2.11 -1.73; Ti -2.29 0.31 -1.73; O 2.52 1.27 1.67; O 2.06 1.87 -1.78; O 1.58 -2.44 1.62; O -1.83 2.21 -1.77; O 0.14 2.10 2.82; O -2.24 -2.20 1.63; O -2.67 -1.60 -1.78; Ti 1.34 2.91 1.69; O -2.32 0.32 2.82; O 2.07 -0.59 -3.03; Ti 3.22 0.32 -1.86; O -0.33 -2.36 -3.05; Ti -3.45 -0.59 1.69; Ti -1.53 -3.18 -1.84; O -2.28 2.84 1.71; O 2.02 -3.03 -1.78"}}, "clean_surface": {"band_edges_on_a_Γ_centred_2x2_mesh_from_the_vacuum_eV": {"r²SCAN+rVV10": [-7.53, -5.3], "HSE06+D3(BJ)": [-8.27, -4.88]}, "the_same_at_the_k_points_of_the_adatom's_runs,_which_can_miss_the_edges": {"r²SCAN+rVV10": [-7.53, -5.3], "HSE06+D3(BJ)": [-8.27, -4.88]}}, "free_atom": {"moment_muB": {"r²SCAN+rVV10": 2.0, "rev-vdW-DF2": 2.0, "PBEsol": 2.0, "HSE06+D3(BJ)": 2.0}}, "notes_on_the_results": {"doubts": ["The search in r²SCAN+rVV10 ended with a site or path that DFT hadn't converged and that might change a barrier.", "In r²SCAN+rVV10 the routes are those of an earlier round of the search. The last round's corrected potential lost one of them, or put its site or top at a point that DFT hadn't converged, within 0.1 eV.", "The search met a structure in which the atom has gone beneath the surface, or displaced or reacted with its atoms, and which is 0.04 eV lower in r²SCAN+rVV10. So any barriers are those of a metastable adatom, and the barrier to that structure, which wasn't calculated, may be lower.", "In r²SCAN+rVV10 a path between sites that is lower than the hop leads down into a rearranged structure, on the corrected potential. It wasn't counted as a hop, so the atom may well sink or react before it hops, and no rates are given.", "In r²SCAN+rVV10 the lowest site, saddle of the hop in the easiest direction, saddle of the hop in another direction and rearranged structure have partly filled or nearly touching levels, so the energy and moment there may depend on the cell and the k-mesh, and no polaron was sought.", "For the free atom, the program warned in rev-vdW-DF2 that it couldn't confirm the electronic state as the lowest.", "For the lowest site, saddle of the hop in the easiest direction and saddle of the hop in another direction, the program warned in HSE06+D3(BJ) of changed filling.", "For the saddle of the hop in another direction, the program warned in HSE06+D3(BJ) that D3's coefficients switch near this geometry, which affects the adsorption energy.", "For the lowest site, saddle of the hop in the easiest direction and saddle of the hop in another direction, the program warned in HSE06+D3(BJ) of excitonic instability.", "For the saddle of the hop in another direction, the program warned in HSE06+D3(BJ) of small band overlap.", "For the saddle of the hop in the easiest direction and saddle of the hop in another direction, the program warned in HSE06+D3(BJ) that the state's uneven filling of the k-points may be an artefact of exact exchange.", "In HSE06+D3(BJ) the lowest site, saddle of the hop in the easiest direction and saddle of the hop in another direction have partly filled or nearly touching levels, so the energy and moment there may depend on the cell and the k-mesh, and no polaron was sought."]}, "run_times": ["r²SCAN+rVV10 relaxation of a clean slab (126 atoms): 224 s on 16 vCPUs (AMD EPYC).", "search for sites and paths on the learned potential PET-OMat-S v1.0.0 (127 atoms): 459 s on 16 vCPUs (Intel Xeon).", "r²SCAN+rVV10 single points that steer the search in the DFT code, 19 runs (127 atoms): 223 to 2,397 s each on 16 vCPUs (AMD EPYC, AMD EPYC 9755, Intel Xeon).", "search for sites and paths on the learned potential PET-MAD-S v1.6.0, corrected to the DFT points so far, 16 runs (127 atoms): 3,555 to 14,978 s each on 16 vCPUs (AMD EPYC, Intel Xeon).", "r²SCAN+rVV10 points that settle a minimum, and its search for lower states, in the DFT code, 2 runs (127 atoms): 1,023 to 1,341 s each on 16 vCPUs (Intel Xeon).", "r²SCAN+rVV10 points that settle a saddle, and its search for lower states, in the DFT code, 11 runs (127 atoms): 671 to 9,051 s each on 16 vCPUs (AMD EPYC, Intel Xeon).", "r²SCAN+rVV10 single points that steer the search in the DFT code, 12 runs (127 atoms): 16 to 43 s each on one H100.", "r²SCAN+rVV10 points that settle a minimum, and its search for lower states, in the DFT code, 5 runs (127 atoms): 62 to 177 s each on one H100.", "r²SCAN+rVV10 points that settle a saddle, and its search for lower states, in the DFT code, 20 runs (127 atoms): 69 to 937 s each on one H100.", "r²SCAN+rVV10 single point of a clean slab, with the search for lower states, in the DFT code (126 atoms): 165 s on 16 vCPUs (AMD EPYC).", "r²SCAN+rVV10 states of a free atom in the DFT code (1 atoms): 123 s on 8 vCPUs (AMD EPYC).", "r²SCAN+rVV10 single point of a clean slab, for its band edges, in the DFT code (126 atoms): 7 s on one H200.", "r²SCAN+rVV10 single points for the adatom's vibrations in the DFT code, 3 runs (127 atoms): 36 to 45 s each on one H100.", "rev-vdW-DF2 relaxation of a clean slab, 2 runs (126 atoms): 96 to 122 s each on 16 vCPUs (AMD EPYC).", "rev-vdW-DF2 single point of a clean slab, with the search for lower states, in the DFT code (126 atoms): 96 s on 16 vCPUs (AMD EPYC).", "rev-vdW-DF2 states of a free atom in the DFT code (1 atoms): 324 s on 8 vCPUs (AMD EPYC).", "rev-vdW-DF2 points that settle a minimum, and its search for lower states, in the DFT code, 2 runs (127 atoms): 72 to 121 s each on one H100.", "rev-vdW-DF2 points that settle a saddle, and its search for lower states, in the DFT code, 2 runs (127 atoms): 122 to 127 s each on one H100.", "PBEsol relaxation of a clean slab, 2 runs (126 atoms): 41 to 105 s each on 16 vCPUs (AMD EPYC).", "PBEsol single point of a clean slab, with the search for lower states, in the DFT code (126 atoms): 71 s on 16 vCPUs (AMD EPYC).", "PBEsol states of a free atom in the DFT code (1 atoms): 27 s on 8 vCPUs (AMD EPYC).", "PBEsol points that settle a minimum, and its search for lower states, in the DFT code, 2 runs (127 atoms): 56 to 127 s each on one H100.", "PBEsol points that settle a saddle, and its search for lower states, in the DFT code, 2 runs (127 atoms): 63 to 75 s each on one H100.", "HSE06+D3(BJ) single point of a clean slab, with the search for lower states, in the DFT code (126 atoms): 57 s on one H200.", "HSE06+D3(BJ) states of a free atom in the DFT code (1 atoms): 253 s on 8 vCPUs (AMD EPYC).", "HSE06+D3(BJ) single point of a clean slab, for its band edges, in the DFT code (126 atoms): 9 s on one H200.", "HSE06+D3(BJ) single points, with the search for lower states, in the DFT code (127 atoms): 341 s on one H100."]}